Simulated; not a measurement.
{"formula": "C11H14N2O4", "space_group": "P2_1", "property": "orbital make-up of the electronic states", "method": {"name": "r²SCAN+rVV10, with Löwdin's projections of the states", "program": "our DFT code", "known_error": "In our tests on 61 crystals, our DFT code and VASP agreed within 0.05 eV on a centre and 1 point on a share nine times in ten, but another choice of orbitals often changes a share by 10 to 60% of itself, and typically moves a centre by 0.1 eV, or by 0.3 for an early metal's d and 0.7 for a metal's p."}, "notes": ["Our DFT code projects the states on free atoms' orbitals, made orthogonal by Löwdin's method, and our own script averages over energy, so counts and shares are approximate.", "A shell's centre is the mean energy of the middle 80% of its filled states, over all its element's atoms, and its marks are the means around their 10% and 90% points. Its count includes its share of the bonds, so a formally empty shell has one too.", "Energies are from the valence-band top, and states are counted down to −12 eV. A shell may have gaps between its marks, so its centre is a mean and needn't be a level. Weight in a distant band can pull a mark far out, and the centre too.", "The shares of the highest filled and the lowest empty state are means over any states that are degenerate with them. Those within 0.3 eV can differ, since a flatter band nearby can outweigh that state.", "The rest of the states lies in shells that aren't named, such as most elements' outer s, or in no orbital, as between the atoms.", "The remaining notes are on the crystal's structure and ground state.", "In a crystal of molecules, the gap in r²SCAN+rVV10 was typically 35 to 45% narrower than by G₀W₀ in our tests."], "caution": "Some of these results are doubtful; see the notes after them.", "structure": {"cell": {"a": 3.999, "b": 15.918, "c": 8.391, "beta": 96.76}, "sites": [["C", "2a", -0.0134, 0, 0.301], ["C", "2a", 0.0131, 0.148, 0.364], ["C", "2a", 0.0633, 0.928, 0.2018], ["C", "2a", 0.0814, 0.0809, 0.2668], ["C", "2a", 0.1653, 0.6364, 0.499], ["C", "2a", 0.1767, 0.4863, 0.5617], ["C", "2a", 0.1992, 0.6631, 0.1133], ["C", "2a", 0.2492, 0.5519, 0.4659], ["C", "2a", 0.2825, 0.8855, 0.9625], ["C", "2a", 0.4135, 0.9295, 0.8239], ["C", "2a", 0.4262, 0.6879, 0.2645], ["H", "2a", 0.0094, 0.7112, 0.0813], ["H", "2a", 0.0726, 0.6031, 0.1276], ["H", "2a", 0.0573, 0.8483, 0.9253], ["H", "2a", 0.1648, 0.7572, 0.4276], ["H", "2a", 0.2165, 0.0934, 0.1653], ["H", "2a", 0.2437, 0.4227, 0.5316], ["H", "2a", 0.2168, 0.9684, 0.7596], ["H", "2a", 0.378, 0.5394, 0.3624], ["H", "2a", 0.3509, 0.6567, 0.0138], ["H", "2a", 0.373, 0.4694, 0.1321], ["H", "2a", 0.3746, 0.1415, 0.7084], ["H", "2a", 0.4711, 0.8448, 0.0279], ["H", "2a", 0.4508, 0.2477, 0.7538], ["H", "2a", 0.4959, 0.8835, 0.7406], ["O", "2a", 0.0111, 0.8549, 0.2347], ["O", "2a", 0.0655, 0.2913, 0.3987], ["O", "2a", 0.1965, 0.9515, 0.0699], ["O", "2a", 0.3109, 0.2332, 0.2101], ["N", "2a", 0.1358, 0.2284, 0.3216], ["N", "2a", 0.2512, 0.699, 0.4056]], "relaxed_in": "r²SCAN+rVV10", "starting_structure": "a measured one from the Crystallography Open Database"}, "values": {"filled_shells": {"C 2p": {"electrons_per_atom": 2.8, "centre_eV": -5.16, "lower_mark_eV": -9.3, "upper_mark_eV": -1.9}, "H 1s": {"electrons_per_atom": 0.7, "centre_eV": -5.54, "lower_mark_eV": -10.4, "upper_mark_eV": -2.9}, "O 2p": {"electrons_per_atom": 4.4, "centre_eV": -3.94, "lower_mark_eV": -8.5, "upper_mark_eV": -1.4}, "N 2p": {"electrons_per_atom": 2.8, "centre_eV": -6.57, "lower_mark_eV": -9.9, "upper_mark_eV": -0.9}}, "shares_within_0.3_eV_of_the_valence_band_top_percent": {"C 2p": 52, "N 2p": 33, "O 2p": 11, "H 1s": 2, "the rest": 2}, "shares_within_0.3_eV_of_the_conduction_band_bottom_percent": {"O 2p": 38, "C 2p": 29, "N 2p": 29, "H 1s": 1, "the rest": 3}, "shares_of_the_highest_filled_state_percent": {"C 2p": 51, "N 2p": 36, "O 2p": 8, "H 1s": 2, "the rest": 2}, "shares_of_the_lowest_empty_state_percent": {"O 2p": 41, "N 2p": 28, "C 2p": 27, "the rest": 3}}, "ground_state": {"method": "r²SCAN+rVV10", "program": "our DFT code", "energy_above_hull_meV_per_atom": 268, "magnetic_order": "none"}, "notes_on_the_results": {"notes": ["What a shell has below the lowest energy that is counted, as in the 2s bands of N, O and F, is left out, so its count can be short. That limit may run through a band here, so the marks and centres of H 1s may depend on it.", "The remaining notes are on the crystal's structure and ground state.", "Its volume ends 8% smaller than in the measured structure from which it began. The calculation leaves out thermal and zero-point expansion."]}, "run_times": {"this_property": ["Our DFT code, r²SCAN+rVV10 single point with density of states (62 atoms, 63 k-points, 392-point k-mesh for the density of states): 3.4 min on 16 vCPUs (AMD EPYC)."]}}